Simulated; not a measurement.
{"material": "La(111) on WB(112) (α-MoB structure)", "family": "metal films on borides", "design": {"metal": "La(111)", "substrate": "WB(112)"}, "interface": "La(111) on WB(112) (α-MoB structure)", "metal_structure": "fcc", "model": "A clean film on a clean face, at 0 K. It is strained to a common cell with at least six of its atoms to a layer, and never to a smaller one or a multiple of that, even where the two lattices match, so it usually meets the face at many different sites. The work of adhesion is the work to part them, or twice the metal's surface energy if that is less. The contact angle follows from it by the Young–Dupré equation.", "method": "r²SCAN+rVV10 with PAW at 450 eV, in the DFT code. The learned potential PET-MAD searched for the face's reconstruction and the film's placing, and DFT relaxed the lowest that it found, with the ceramic's lower half held and the film's outer layers rigid. There is no dipole correction. Each material's crystal and surface energy, and an insulator's band edges, were calculated once beforehand, and aren't among this design's timed runs.", "check_against_measurements": {"summary": "The work of adhesion was compared with published wetting, mostly read at second hand (Samsonov 1973, Passerone 2006 and 2007, and others). Nearly all is of liquid drops, whose works were divided by 0.78, the median ratio of the liquids' measured tensions to the calculated surface energies. On 18 pairs, changes were 1.21 J/m² off, against 1.36 for predicting none. All 18 were calculated to wet fully, though 13 were measured at over 90°, perhaps on oxidised faces. Each value is then twice the metal's surface energy, whatever the substrate. With one disputed pair, Cu on TiB₂, the method is no better than predicting no change. The height is unchecked. Those pairs are all on TiB₂, ZrB₂ and HfB₂, so the other borides are unchecked, as are films of Sb, Bi and compounds.", "properties": {"work of adhesion": {"bar": "missed, with an error in a change of 1.21 J/m² where at most 0.45 was allowed, and 55% of signs right where 80% were needed", "least_change_taken_as_resolved": "1.3 J/m²"}}}, "work_of_adhesion_J_per_m2": 1.7, "work_to_part_J_per_m2": 3.17, "work_to_part_before_sides_relax_J_per_m2": 3.61, "work_to_part_by_PET_MAD_J_per_m2": 2.88, "given_back_as_sides_relax_J_per_m2": {"film": 0.21, "ceramic": 0.24}, "contact_angle_degrees": 0, "metal_surface_energy_J_per_m2": 0.85, "ceramic_surface_energy_mean_of_both_faces_J_per_m2": 2.81, "first_layer_above_highest_ceramic_atom_angstrom": 2.22, "first_layer_to_nearest_ceramic_atom": {"La–B": {"least_angstrom": 2.61, "mean_angstrom": 2.8, "film_atoms": 10, "film_atoms_near_the_least": 9, "near_means_within_angstrom": 0.35}, "La–W": {"least_angstrom": 3.01, "mean_angstrom": 3.22, "film_atoms": 10, "film_atoms_near_the_least": 8, "near_means_within_angstrom": 0.35}}, "in_the_top_angstrom_of_a_cell_of_the_bare_face": "4 B and 4 W", "area_angstrom2": 115.5, "film_principal_strains": [0.0079, -0.0323], "angle_as_laid_between_film_shortest_in_plane_bond_and_face_shortest_repeat_degrees": 13.9, "k_mesh": [3, 2, 1], "crystals": ["WB is indexed in I41/amd, with a = 3.124 Å, c = 16.869 Å, as DFT relaxed it. It started from the Crystallography Open Database's entry 9008954, which PET-MAD relaxed first."], "structure_relaxed_by_PET_MAD": {"cell_angstrom": [[4.417, 8.719, 0.0], [-8.835, 8.719, 0.0], [0.0, 0.0, 29.524]], "elements": ["B", "B", "B", "B", "B", "B", "W", "W", "W", "W", "W", "W", "W", "W", "W", "W", "W", "W", "B", "B", "B", "B", "B", "B", "B", "B", "B", "B", "B", "B", "W", "W", "W", "W", "W", "W", "W", "W", "W", "W", "W", "W", "B", "B", "B", "B", "B", "B", "B", "B", "B", "B", "B", "B", "W", "W", "W", "W", "W", "W", "W", "W", "W", "W", "W", "W", "B", "B", "B", "B", "B", "B", "B", "B", "B", "B", "B", "B", "W", "W", "W", "W", "W", "W", "W", "W", "W", "W", "W", "W", "B", "B", "B", "B", "B", "B", "La", "La", "La", "La", "La", "La", "La", "La", "La", "La", "La", "La", "La", "La", "La", "La", "La", "La", "La", "La", "La", "La", "La", "La", "La", "La", "La", "La", "La", "La", "La", "La", "La", "La", "La", "La", "La", "La", "La", "La"], "positions_angstrom": [[-5.533, 6.413, 5.5], [-5.533, 15.132, 5.5], [-1.116, 6.413, 5.5], [-4.404, 10.772, 5.5], [0.013, 2.053, 5.5], [0.013, 10.772, 5.5], [-2.214, 11.353, 5.838], [-6.631, 11.353, 5.838], [-2.214, 2.634, 5.838], [-3.307, 15.713, 5.838], [1.11, 6.994, 5.838], [-3.307, 6.994, 5.838], [-1.119, 8.739, 6.148], [-5.537, 8.739, 6.148], [3.298, 8.739, 6.148], [-4.402, 13.098, 6.148], [0.016, 4.379, 6.148], [-4.402, 4.379, 6.148], [-2.165, 13.721, 5.744], [2.252, 5.002, 5.744], [-2.165, 5.002, 5.744], [-3.356, 9.361, 5.743], [-7.773, 9.361, 5.743], [1.062, 9.361, 5.743], [-3.326, 14.515, 7.663], [1.091, 5.796, 7.663], [-3.326, 5.796, 7.663], [-2.195, 10.156, 7.663], [-6.613, 10.156, 7.663], [2.222, 10.156, 7.663], [-4.392, 10.815, 7.854], [0.025, 2.096, 7.854], [0.025, 10.815, 7.854], [-5.547, 6.456, 7.854], [-5.547, 15.174, 7.854], [-1.129, 6.456, 7.854], [-7.73, 8.185, 8.246], [1.104, 8.185, 8.246], [-3.313, 8.185, 8.246], [-2.209, 12.545, 8.246], [-6.626, 12.545, 8.246], [-2.209, 3.826, 8.246], [-4.417, 13.21, 8.42], [-0.0, 4.491, 8.42], [-4.417, 4.491, 8.42], [-1.104, 8.85, 8.42], [-5.522, 8.85, 8.42], [3.313, 8.85, 8.42], [-1.117, 13.967, 9.814], [-5.538, 13.953, 9.8], [-1.108, 5.246, 9.827], [-4.414, 9.598, 9.826], [0.018, 0.885, 9.821], [0.007, 9.598, 9.792], [-2.2, 10.272, 9.961], [-6.613, 10.28, 9.967], [2.227, 10.279, 9.948], [-3.327, 14.641, 9.966], [1.091, 5.925, 9.96], [-3.326, 5.928, 9.967], [-5.542, 7.644, 10.372], [3.294, 7.653, 10.398], [-1.124, 7.638, 10.387], [-4.408, 11.992, 10.386], [0.024, 3.284, 10.358], [0.013, 12.012, 10.353], [-2.217, 12.686, 10.592], [-6.623, 12.667, 10.564], [-2.212, 3.97, 10.57], [-7.743, 8.324, 10.591], [1.106, 8.324, 10.571], [-3.316, 8.31, 10.593], [-3.334, 13.429, 12.069], [1.072, 4.754, 12.444], [-3.338, 4.69, 12.078], [-2.189, 9.058, 12.074], [-6.606, 9.124, 12.35], [2.213, 9.058, 12.069], [-4.406, 9.727, 12.093], [-0.008, 1.047, 12.092], [0.01, 9.753, 12.021], [-1.099, 14.12, 12.088], [-5.533, 14.105, 12.022], [-1.114, 5.372, 12.099], [-3.329, 15.806, 12.441], [1.077, 7.081, 12.417], [-3.315, 7.081, 12.488], [-2.21, 11.462, 12.432], [-6.626, 11.482, 12.486], [-2.204, 2.732, 12.399], [-4.404, 12.087, 12.703], [0.012, 3.366, 12.6], [0.009, 12.034, 12.601], [-5.558, 7.735, 12.64], [3.271, 7.718, 12.777], [-1.126, 7.731, 12.702], [-7.001, 17.982, 14.819], [-8.028, 21.806, 14.86], [-11.897, 22.227, 14.844], [-5.441, 24.096, 15.287], [-9.474, 24.692, 15.215], [-3.522, 17.519, 15.036], [-6.373, 27.025, 14.837], [-9.332, 28.311, 15.231], [-4.471, 20.553, 15.17], [-1.816, 23.224, 14.985], [-5.516, 17.612, 18.268], [-6.283, 21.065, 17.971], [-9.98, 21.678, 17.994], [-3.692, 23.728, 17.835], [-7.18, 24.539, 17.975], [-10.792, 25.36, 18.056], [-4.536, 27.251, 18.14], [-8.109, 27.928, 18.239], [-2.77, 20.184, 18.045], [-8.913, 31.574, 18.123], [-3.303, 15.456, 21.004], [-4.186, 18.944, 21.004], [-7.72, 19.815, 21.004], [-1.536, 21.559, 21.004], [-5.07, 22.431, 21.004], [-8.604, 23.303, 21.004], [-2.42, 25.047, 21.004], [-5.953, 25.918, 21.004], [-9.487, 26.79, 21.004], [-6.837, 29.406, 21.004], [-6.248, 18.362, 24.024], [-7.131, 21.85, 24.024], [-10.665, 22.722, 24.024], [-4.481, 24.465, 24.024], [-8.015, 25.337, 24.024], [-2.714, 17.49, 24.024], [-5.364, 27.953, 24.024], [-8.898, 28.825, 24.024], [-3.598, 20.978, 24.024], [-0.947, 23.594, 24.024]]}, "structure_relaxed_by_DFT": {"cell_angstrom": [[4.417, 8.719, 0.0], [-8.835, 8.719, 0.0], [0.0, 0.0, 29.524]], "elements": ["B", "B", "B", "B", "B", "B", "W", "W", "W", "W", "W", "W", "W", "W", "W", "W", "W", "W", "B", "B", "B", "B", "B", "B", "B", "B", "B", "B", "B", "B", "W", "W", "W", "W", "W", "W", "W", "W", "W", "W", "W", "W", "B", "B", "B", "B", "B", "B", "B", "B", "B", "B", "B", "B", "W", "W", "W", "W", "W", "W", "W", "W", "W", "W", "W", "W", "B", "B", "B", "B", "B", "B", "B", "B", "B", "B", "B", "B", "W", "W", "W", "W", "W", "W", "W", "W", "W", "W", "W", "W", "B", "B", "B", "B", "B", "B", "La", "La", "La", "La", "La", "La", "La", "La", "La", "La", "La", "La", "La", "La", "La", "La", "La", "La", "La", "La", "La", "La", "La", "La", "La", "La", "La", "La", "La", "La", "La", "La", "La", "La", "La", "La", "La", "La", "La", "La"], "positions_angstrom": [[-5.533, 6.413, 5.5], [-5.533, 15.132, 5.5], [-1.116, 6.413, 5.5], [-4.404, 10.772, 5.5], [0.013, 2.053, 5.5], [0.013, 10.772, 5.5], [-2.214, 11.353, 5.838], [-6.631, 11.353, 5.838], [-2.214, 2.634, 5.838], [-3.307, 15.713, 5.838], [1.11, 6.994, 5.838], [-3.307, 6.994, 5.838], [-1.119, 8.739, 6.148], [-5.537, 8.739, 6.148], [3.298, 8.739, 6.148], [-4.402, 13.098, 6.148], [0.016, 4.379, 6.148], [-4.402, 4.379, 6.148], [-2.165, 13.721, 5.744], [2.252, 5.002, 5.744], [-2.165, 5.002, 5.744], [-3.356, 9.361, 5.743], [-7.773, 9.361, 5.743], [1.062, 9.361, 5.743], [-3.326, 14.515, 7.663], [1.091, 5.796, 7.663], [-3.326, 5.796, 7.663], [-2.195, 10.156, 7.663], [-6.613, 10.156, 7.663], [2.222, 10.156, 7.663], [-4.392, 10.815, 7.854], [0.025, 2.096, 7.854], [0.025, 10.815, 7.854], [-5.547, 6.456, 7.854], [-5.547, 15.174, 7.854], [-1.129, 6.456, 7.854], [-7.73, 8.185, 8.246], [1.104, 8.185, 8.246], [-3.313, 8.185, 8.246], [-2.209, 12.545, 8.246], [-6.626, 12.545, 8.246], [-2.209, 3.826, 8.246], [-4.417, 13.21, 8.42], [0.0, 4.491, 8.42], [-4.417, 4.491, 8.42], [-1.104, 8.85, 8.42], [-5.522, 8.85, 8.42], [3.313, 8.85, 8.42], [-1.107, 13.97, 9.804], [-5.538, 13.957, 9.808], [-1.09, 5.248, 9.841], [-4.411, 9.6, 9.826], [0.011, 0.875, 9.813], [0.006, 9.594, 9.801], [-2.2, 10.274, 9.955], [-6.616, 10.278, 9.948], [2.216, 10.277, 9.945], [-3.316, 14.642, 9.948], [1.101, 5.925, 9.933], [-3.311, 5.925, 9.957], [-5.534, 7.641, 10.387], [3.309, 7.632, 10.408], [-1.107, 7.627, 10.386], [-4.407, 11.986, 10.376], [0.026, 3.274, 10.337], [0.014, 12.005, 10.359], [-2.216, 12.68, 10.565], [-6.626, 12.638, 10.518], [-2.217, 3.958, 10.555], [-7.727, 8.327, 10.592], [1.123, 8.297, 10.555], [-3.301, 8.305, 10.578], [-3.334, 13.412, 12.061], [1.06, 4.797, 12.808], [-3.326, 4.672, 12.094], [-2.204, 9.034, 12.07], [-6.633, 9.08, 12.159], [2.218, 9.035, 12.061], [-4.422, 9.728, 12.088], [-0.014, 1.064, 12.073], [0.011, 9.719, 12.025], [-1.082, 14.101, 12.058], [-5.562, 14.068, 12.024], [-1.086, 5.35, 12.102], [-3.327, 15.768, 12.42], [1.095, 7.072, 12.45], [-3.321, 7.066, 12.469], [-2.206, 11.451, 12.409], [-6.643, 11.512, 12.452], [-2.192, 2.717, 12.39], [-4.391, 12.071, 12.719], [0.006, 3.366, 12.599], [0.003, 12.001, 12.659], [-5.561, 7.712, 12.697], [3.302, 7.72, 12.806], [-1.122, 7.712, 12.718], [-6.86, 18.057, 14.832], [-7.85, 21.832, 14.89], [-11.593, 22.242, 14.812], [-5.166, 24.109, 15.26], [-9.184, 24.81, 15.249], [-3.285, 17.462, 14.923], [-6.244, 27.116, 14.812], [-9.408, 28.401, 15.242], [-4.416, 20.575, 15.204], [-1.649, 23.343, 15.061], [-5.153, 17.18, 18.245], [-6.073, 20.702, 18.331], [-9.588, 21.528, 18.322], [-3.386, 23.323, 18.317], [-6.923, 24.17, 18.302], [-10.488, 25.128, 18.345], [-4.249, 26.768, 18.191], [-7.817, 27.661, 18.285], [-2.447, 19.835, 18.205], [-8.699, 31.179, 18.268], [-3.748, 15.681, 21.274], [-4.632, 19.168, 21.274], [-8.166, 20.04, 21.274], [-1.981, 21.784, 21.274], [-5.515, 22.656, 21.274], [-9.049, 23.528, 21.274], [-2.865, 25.272, 21.274], [-6.398, 26.144, 21.274], [-9.932, 27.015, 21.274], [-7.282, 29.631, 21.274], [-6.693, 18.587, 24.294], [-7.576, 22.075, 24.294], [-11.11, 22.947, 24.294], [-4.926, 24.69, 24.294], [-8.46, 25.562, 24.294], [-3.159, 17.715, 24.294], [-5.81, 28.178, 24.294], [-9.344, 29.05, 24.294], [-4.043, 21.203, 24.294], [-1.392, 23.818, 24.294]]}, "work_of_adhesion_is_capped": "The calculated work to part is larger than the metal's own work of cohesion, so the work of adhesion is the latter. The work to part is the interface's, and a margin of under about 0.1 J/m² doesn't settle which would break first.", "run_times": ["search of a film's placings with PET-MAD (136 atoms): 102 s on 16 vCPUs (AMD EPYC).", "r²SCAN+rVV10 relaxation of a slab, 5 runs (40 to 136 atoms): 74 to 1,437 s each on 16 vCPUs (AMD EPYC, Intel Xeon)."]}